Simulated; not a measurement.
{"material": "V₃Sn on diamond(111)", "family": "contacts to diamond", "design": {"semiconductor": "diamond", "face": "(111)", "contact": "V3Sn", "termination": null}, "name": "V₃Sn on diamond(111)", "semiconductor": "diamond", "semiconductor_face": "(111)", "contact": "V3Sn", "contact_structure": "relaxed from COD 1540204", "contact_space_group": "Pm-3n", "spin": "none, so any magnetic order is left out", "terminating_element": null, "segregated_element": null, "method": "Periodic cells of alternating semiconductor and contact, each with two interfaces and its own orientation of the contact, which takes the strain. The learned potential PET-MAD chose each cell's endings and arrangement. Our DFT code then relaxed all but the semiconductor's middle in r²SCAN (PAW, 480 eV). A barrier joins r²SCAN's Fermi level to the bulk's HSE06 band edges through the electrostatic potential in that middle, with spin–orbit coupling in the valence edge. It and the interface energy are means of the cell's two interfaces. The interface energy is against the bulk semiconductor and the strained contact, whose strain energy is the learned potential's, at the chemical potentials given, which are in the middle of any range that is left free, and against the pure element for any added atoms. That with no reservoir has each cell at the potentials that favour it least, of those that the two crystals allow. A relaxation has settled once its forces are under 0.12 eV/Å and the next step promises under 0.03 eV, or once they are under 0.35 eV/Å and two steps have gained under 0.03 eV.", "check_against_measurements": {"summary": "This method failed its comparison with measurements on such contacts. Against published hole barriers of 38 contacts on bare or terminated diamond, it was 0.62 eV off (root mean square), and 0.31 eV too high on average. The difference between two contacts or terminations was 0.66 eV off, which ties with the 0.67 eV of predicting none. Compounds and interface energies are unchecked. That comparison came before terminated faces were made to keep their order, and a rerun of most of those cases was no better. The calculated gap is 5.30 eV, against a measured 5.47 (as quoted by Baumann and Nemanich, Journal of Applied Physics 83, 2072, 1998). So these values are this method's, and aren't known to be a real contact's.", "properties": {}}, "notes": ["every interface is clean and at 0 K; the search lets the outer 3 to 4 Å of each crystal mix, which for a reactive metal can take up most or all of the contact, as that may be only 11 Å thick", "the search is short and can miss the lowest arrangement, and the barriers have no image lowering or band bending", "the k-mesh is shifted to leave out the zone's centre, so states at a band's very edge aren't sampled; a negative barrier means that the Fermi level lies in the band, and its size is rough", "VASP supplied the band edges' small steps from the k-mesh to the true extrema, and the spin–orbit shift"], "electron_barrier_eV": 3.81, "hole_barrier_eV": 1.48, "hse06_band_gap_eV": 5.3, "interface_energy_J_per_m2": 2.84, "interface_energy_with_no_reservoir_J_per_m2": 2.93, "values_are": "means over the cells", "cells_without_a_result": 0, "barrier_standard_error_eV": 0.1, "barrier_standard_error_is": "from the 0.14 eV by which such a contact's cells usually scatter", "chemical_potentials_against_the_elements_eV": {"C": 0.0, "V": -0.09, "Sn": -0.27}, "cells": [{"contact_face": "(111)", "contact_strains_percent": [-4.5, -4.5], "area_angstrom2": 38.4, "formula": "C126Sn9V32", "electron_barrier_eV": 3.72, "hole_barrier_eV": 1.57, "interface_energy_J_per_m2": 2.71, "k_mesh": [6, 6, 1], "largest_force_eV_per_angstrom": 0.257, "relaxation_settled": true, "thickest_mixed_layer_angstrom": 0.0, "contact_atoms": 41, "contact_atoms_over_3.6_angstrom_from_the_semiconductors": 31, "structure_from_the_learned_potential": {"lattice_angstrom": [[-1.259, 6.541, 0.0], [-5.035, -4.361, 0.0], [-1.251, -0.73, 34.151]], "species": ["V", "V", "V", "Sn", "V", "V", "V", "Sn", "V", "V", "V", "V", "C", "C", "C", "C", "C", "C", "C", "C", "C", "C", "C", "C", "C", "C", "C", "C", "C", "C", "C", "C", "C", "C", "C", "C", "C", "C", "C", "C", "C", "C", "C", "C", "C", "C", "C", "C", "C", "C", "C", "C", "C", "C", "C", "C", "C", "C", "C", "C", "C", "C", "C", "C", "C", "C", "C", "C", "C", "C", "C", "C", "C", "C", "C", "C", "C", "C", "C", "C", "C", "C", "C", "C", "C", "C", "C", "C", "C", "C", "C", "C", "C", "C", "C", "C", "C", "C", "C", "C", "C", "C", "C", "C", "C", "C", "C", "C", "C", "C", "C", "C", "C", "C", "C", "C", "C", "C", "C", "C", "C", "C", "C", "C", "C", "C", "C", "C", "C", "C", "C", "C", "C", "C", "C", "C", "C", "C", "V", "V", "V", "V", "Sn", "V", "V", "V", "Sn", "V", "V", "V", "Sn", "V", "V", "V", "Sn", "V", "V", "V", "Sn", "V", "V", "V", "Sn", "V", "V", "V", "Sn"], "cartesian_positions_angstrom": [[-2.46, 4.094, -13.248], [-4.841, 0.188, -13.247], [-0.262, 0.086, -13.246], [-3.778, -2.177, -12.527], [-1.281, 2.557, -11.88], [-2.187, -0.165, -11.874], [-4.089, 1.977, -11.873], [-1.261, 5.09, -10.785], [-3.662, 3.748, -10.191], [-4.994, -3.062, -10.19], [-3.931, -0.68, -10.19], [-2.514, 1.453, -10.054], [-5.026, 2.918, -8.481], [-2.534, -1.445, -8.483], [-5.033, -1.47, -8.479], [-1.259, 5.088, -8.469], [-2.533, 2.913, -8.455], [-3.778, 0.714, -8.458], [-1.249, 0.736, -8.457], [-5.037, 1.456, -8.009], [-1.259, 3.631, -8.004], [-1.262, -0.725, -8.01], [-3.788, 3.641, -7.978], [-5.028, -2.903, -7.971], [-3.776, -0.738, -7.973], [-2.519, 1.452, -7.935], [-5.039, 1.453, -6.428], [-1.26, 3.631, -6.42], [-1.26, -0.728, -6.427], [-3.777, 3.638, -6.418], [-3.783, -0.731, -6.414], [-2.516, 1.451, -6.403], [-5.028, -2.91, -6.415], [-5.037, 0.002, -5.91], [0.001, -0.004, -5.918], [-1.252, 2.184, -5.91], [-2.516, 4.364, -5.91], [-2.517, -0.009, -5.905], [-3.783, 2.182, -5.91], [-3.779, -2.181, -5.901], [-1.258, 2.178, -4.365], [-5.035, 0.001, -4.367], [-3.778, 2.183, -4.369], [-0.004, -0.004, -4.369], [-2.521, -0.0, -4.366], [-2.52, 4.364, -4.366], [-3.779, -2.182, -4.369], [-5.032, -1.453, -3.853], [-1.261, 5.086, -3.853], [-3.779, 0.732, -3.854], [-5.037, 2.91, -3.857], [-1.262, 0.72, -3.849], [-2.518, 2.908, -3.854], [-2.524, -1.454, -3.852], [-5.036, -1.454, -2.313], [-1.259, 5.088, -2.313], [-3.777, 0.727, -2.313], [-5.036, 2.907, -2.313], [-1.259, 0.727, -2.313], [-2.518, 2.907, -2.313], [-2.518, -1.454, -2.313], [-3.777, -0.727, -1.799], [-5.036, 1.454, -1.799], [-2.518, 1.454, -1.799], [-3.777, 3.634, -1.799], [-5.036, -2.907, -1.799], [-1.259, 3.634, -1.799], [-1.259, -0.727, -1.799], [-3.777, -0.727, -0.257], [-5.036, 1.454, -0.257], [-2.518, 1.454, -0.257], [-3.777, 3.634, -0.257], [-5.036, -2.907, -0.257], [-1.259, 3.634, -0.257], [-1.259, -0.727, -0.257], [-2.518, 0.0, 0.257], [-3.777, 2.18, 0.257], [-1.259, 2.18, 0.257], [-2.518, 4.361, 0.257], [-3.777, -2.18, 0.257], [-5.036, 0.0, 0.257], [-1.259, 6.541, 0.257], [-2.518, 0.0, 1.799], [-3.777, 2.18, 1.799], [-1.259, 2.18, 1.799], [-2.518, 4.361, 1.799], [-3.777, -2.18, 1.799], [-5.036, 0.0, 1.799], [-1.259, 6.541, 1.799], [-1.259, 0.727, 2.313], [-2.518, 2.907, 2.313], [-5.036, -1.454, 2.313], [-1.259, 5.088, 2.313], [-2.518, -1.454, 2.313], [-3.777, 0.727, 2.313], [-5.036, 2.907, 2.313], [-1.261, 0.722, 3.861], [-2.509, 2.903, 3.856], [-5.032, -1.452, 3.846], [-1.255, 5.092, 3.854], [-2.519, -1.448, 3.851], [-3.776, 0.73, 3.854], [-5.037, 2.907, 3.854], [-1.255, -0.731, 4.363], [-2.517, 1.453, 4.364], [-5.037, -2.902, 4.363], [-1.25, 3.636, 4.361], [-5.037, 1.453, 4.367], [-3.778, -0.727, 4.358], [-3.775, 3.636, 4.368], [-5.035, -2.907, 5.9], [-1.259, 3.638, 5.9], [-1.261, -0.735, 5.9], [-2.518, 1.453, 5.906], [-5.033, 1.452, 5.908], [-3.775, -0.725, 5.904], [-3.773, 3.634, 5.912], [-2.514, 4.358, 6.407], [-6.298, 2.182, 6.396], [-1.257, 2.181, 6.402], [-3.777, -2.179, 6.401], [-5.034, -0.002, 6.412], [-2.515, 0.001, 6.411], [-3.78, 2.182, 6.42], [-2.516, 4.359, 7.936], [-6.293, 2.191, 7.964], [-1.246, 2.183, 7.969], [-3.787, -2.186, 7.968], [-5.04, -0.006, 7.998], [-2.518, -0.003, 7.997], [-3.772, 2.183, 8.005], [-2.502, 2.901, 8.459], [-2.529, -1.466, 8.454], [-1.26, 5.102, 8.456], [-3.779, 0.725, 8.47], [-5.044, -1.467, 8.481], [-1.243, 0.724, 8.47], [-5.037, 2.923, 8.474], [-2.515, 4.364, 10.053], [-1.372, 2.068, 10.188], [-6.135, 2.141, 10.186], [-3.813, -2.024, 10.19], [-3.776, 0.727, 10.779], [-0.95, 3.836, 11.872], [-3.752, 3.263, 11.871], [-1.59, -0.56, 11.874], [-5.032, -2.908, 12.523], [-2.573, 1.719, 13.24], [-3.513, -0.81, 13.245], [-5.237, 1.269, 13.244], [-2.517, 4.357, 14.05], [-4.828, 3.118, 14.805], [-1.177, 0.435, 14.802], [-5.32, -1.377, 14.806], [-3.772, 0.728, 15.538], [-1.335, 5.376, 16.321], [-2.219, 2.832, 16.325], [-2.732, -1.672, 16.324], [-5.035, -2.912, 17.074], [-2.306, 0.216, 17.825], [-4.949, -0.297, 17.824], [-4.066, 2.257, 17.827], [-2.512, 4.362, 18.607], [-3.85, -1.898, 19.343], [-6.0, 2.105, 19.347], [-1.467, 1.967, 19.347], [-3.774, 0.722, 20.099]]}, "structure_relaxed_in_r2scan": {"lattice_angstrom": [[-1.259, 6.541, 0.0], [-5.035, -4.361, 0.0], [-1.274, -0.676, 34.155]], "species": ["V", "V", "V", "Sn", "V", "V", "V", "Sn", "V", "V", "V", "V", "C", "C", "C", "C", "C", "C", "C", "C", "C", "C", "C", "C", "C", "C", "C", "C", "C", "C", "C", "C", "C", "C", "C", "C", "C", "C", "C", "C", "C", "C", "C", "C", "C", "C", "C", "C", "C", "C", "C", "C", "C", "C", "C", "C", "C", "C", "C", "C", "C", "C", "C", "C", "C", "C", "C", "C", "C", "C", "C", "C", "C", "C", "C", "C", "C", "C", "C", "C", "C", "C", "C", "C", "C", "C", "C", "C", "C", "C", "C", "C", "C", "C", "C", "C", "C", "C", "C", "C", "C", "C", "C", "C", "C", "C", "C", "C", "C", "C", "C", "C", "C", "C", "C", "C", "C", "C", "C", "C", "C", "C", "C", "C", "C", "C", "C", "C", "C", "C", "C", "C", "C", "C", "C", "C", "C", "C", "V", "V", "V", "V", "Sn", "V", "V", "V", "Sn", "V", "V", "V", "Sn", "V", "V", "V", "Sn", "V", "V", "V", "Sn", "V", "V", "V", "Sn", "V", "V", "V", "Sn"], "cartesian_positions_angstrom": [[-2.457, 4.063, -13.235], [-4.819, 0.184, -13.256], [-0.226, 0.091, -13.275], [-3.754, -2.171, -12.533], [-1.27, 2.532, -11.889], [-2.16, -0.151, -11.874], [-4.048, 1.97, -11.879], [-1.246, 5.102, -10.83], [-3.653, 3.746, -10.238], [-4.985, -3.045, -10.23], [-3.928, -0.696, -10.221], [-2.514, 1.432, -10.067], [-5.019, 2.918, -8.485], [-2.534, -1.448, -8.487], [-5.032, -1.472, -8.486], [-1.256, 5.086, -8.481], [-2.527, 2.916, -8.469], [-3.776, 0.71, -8.465], [-1.247, 0.735, -8.466], [-5.031, 1.455, -8.03], [-1.254, 3.632, -8.023], [-1.261, -0.729, -8.03], [-3.782, 3.642, -7.966], [-5.023, -2.906, -7.964], [-3.78, -0.739, -7.962], [-2.518, 1.456, -7.94], [-5.035, 1.456, -6.439], [-1.258, 3.63, -6.43], [-1.258, -0.726, -6.438], [-3.776, 3.637, -6.408], [-3.777, -0.73, -6.407], [-2.518, 1.455, -6.401], [-5.032, -2.91, -6.407], [-5.038, 0.003, -5.923], [0.002, -0.005, -5.922], [-1.255, 2.18, -5.907], [-2.513, 4.365, -5.922], [-2.514, -0.004, -5.913], [-3.781, 2.181, -5.912], [-3.776, -2.182, -5.905], [-1.26, 2.184, -4.36], [-5.038, 0.002, -4.372], [-3.783, 2.177, -4.365], [0.0, -0.005, -4.372], [-2.511, -0.002, -4.366], [-2.511, 4.359, -4.371], [-3.779, -2.182, -4.364], [-5.033, -1.451, -3.855], [-1.257, 5.087, -3.855], [-3.774, 0.722, -3.857], [-5.039, 2.908, -3.855], [-1.253, 0.726, -3.855], [-2.524, 2.906, -3.855], [-2.516, -1.459, -3.858], [-5.036, -1.454, -2.313], [-1.259, 5.088, -2.313], [-3.777, 0.727, -2.313], [-5.036, 2.907, -2.313], [-1.259, 0.727, -2.313], [-2.518, 2.907, -2.313], [-2.518, -1.454, -2.313], [-3.777, -0.727, -1.799], [-5.036, 1.454, -1.799], [-2.518, 1.454, -1.799], [-3.777, 3.634, -1.799], [-5.036, -2.907, -1.799], [-1.259, 3.634, -1.799], [-1.259, -0.727, -1.799], [-3.777, -0.727, -0.257], [-5.036, 1.454, -0.257], [-2.518, 1.454, -0.257], [-3.777, 3.634, -0.257], [-5.036, -2.907, -0.257], [-1.259, 3.634, -0.257], [-1.259, -0.727, -0.257], [-2.518, 0.0, 0.257], [-3.777, 2.18, 0.257], [-1.259, 2.18, 0.257], [-2.518, 4.361, 0.257], [-3.777, -2.18, 0.257], [-5.036, 0.0, 0.257], [-1.259, 6.541, 0.257], [-2.518, 0.0, 1.799], [-3.777, 2.18, 1.799], [-1.259, 2.18, 1.799], [-2.518, 4.361, 1.799], [-3.777, -2.18, 1.799], [-5.036, 0.0, 1.799], [-1.259, 6.541, 1.799], [-1.259, 0.727, 2.313], [-2.518, 2.907, 2.313], [-5.036, -1.454, 2.313], [-1.259, 5.088, 2.313], [-2.518, -1.454, 2.313], [-3.777, 0.727, 2.313], [-5.036, 2.907, 2.313], [-1.258, 0.727, 3.854], [-2.522, 2.904, 3.857], [-5.036, -1.451, 3.854], [-1.255, 5.091, 3.859], [-2.517, -1.456, 3.855], [-3.775, 0.726, 3.858], [-5.035, 2.909, 3.852], [-1.261, -0.726, 4.367], [-2.517, 1.451, 4.368], [-5.034, -2.906, 4.358], [-1.261, 3.633, 4.366], [-5.029, 1.458, 4.371], [-3.774, -0.728, 4.37], [-3.779, 3.633, 4.371], [-5.037, -2.912, 5.898], [-1.26, 3.63, 5.915], [-1.259, -0.723, 5.914], [-2.52, 1.448, 5.918], [-5.026, 1.454, 5.922], [-3.782, -0.723, 5.922], [-3.779, 3.628, 5.916], [-2.52, 4.36, 6.404], [-6.289, 2.181, 6.407], [-1.257, 2.173, 6.406], [-3.782, -2.182, 6.404], [-5.04, -0.0, 6.433], [-2.52, -0.002, 6.434], [-3.771, 2.179, 6.442], [-2.517, 4.36, 7.941], [-6.29, 2.192, 7.961], [-1.248, 2.171, 7.964], [-3.783, -2.184, 7.962], [-5.04, -0.007, 8.025], [-2.513, -0.001, 8.027], [-3.772, 2.181, 8.034], [-2.499, 2.901, 8.469], [-2.527, -1.462, 8.468], [-1.257, 5.102, 8.464], [-3.779, 0.721, 8.478], [-5.046, -1.468, 8.484], [-1.242, 0.72, 8.485], [-5.036, 2.922, 8.484], [-2.518, 4.381, 10.067], [-1.379, 2.066, 10.238], [-6.14, 2.148, 10.22], [-3.824, -2.046, 10.23], [-3.786, 0.71, 10.829], [-0.983, 3.841, 11.878], [-3.762, 3.279, 11.888], [-1.612, -0.579, 11.874], [-5.054, -2.92, 12.533], [-2.575, 1.747, 13.234], [-3.546, -0.822, 13.274], [-5.248, 1.266, 13.256], [-2.529, 4.36, 14.079], [-4.86, 3.137, 14.805], [-1.196, 0.428, 14.828], [-5.323, -1.374, 14.781], [-3.797, 0.738, 15.538], [-1.357, 5.424, 16.309], [-2.244, 2.824, 16.36], [-2.716, -1.653, 16.342], [-5.041, -2.885, 17.077], [-2.331, 0.244, 17.812], [-4.947, -0.292, 17.844], [-4.06, 2.309, 17.793], [-2.507, 4.395, 18.615], [-3.849, -1.837, 19.325], [-6.018, 2.147, 19.375], [-1.446, 1.996, 19.348], [-3.776, 0.773, 20.075]]}}, {"contact_face": "(111)", "contact_strains_percent": [-4.5, -4.5], "area_angstrom2": 38.4, "formula": "C127Sn9V32", "electron_barrier_eV": 3.9, "hole_barrier_eV": 1.39, "interface_energy_J_per_m2": 2.97, "rough_electron_barriers_at_the_semiconductors_upper_and_lower_faces_from_the_field_in_its_middle_eV": [4.0, 3.8], "k_mesh": [6, 6, 1], "largest_force_eV_per_angstrom": 0.232, "relaxation_settled": true, "thickest_mixed_layer_angstrom": 0.0, "contact_atoms": 41, "contact_atoms_over_3.6_angstrom_from_the_semiconductors": 24, "structure_from_the_learned_potential": {"lattice_angstrom": [[-1.259, 6.541, 0.0], [-5.035, -4.361, 0.0], [2.636, 0.109, 34.417]], "species": ["V", "V", "V", "Sn", "V", "V", "V", "Sn", "V", "V", "V", "V", "C", "C", "C", "C", "C", "C", "C", "C", "C", "C", "C", "C", "C", "C", "C", "C", "C", "C", "C", "C", "C", "C", "C", "C", "C", "C", "C", "C", "C", "C", "C", "C", "C", "C", "C", "C", "C", "C", "C", "C", "C", "C", "C", "C", "C", "C", "C", "C", "C", "C", "C", "C", "C", "C", "C", "C", "C", "C", "C", "C", "C", "C", "C", "C", "C", "C", "C", "C", "C", "C", "C", "C", "C", "C", "C", "C", "C", "C", "C", "C", "C", "C", "C", "C", "C", "C", "C", "C", "C", "C", "C", "C", "C", "C", "C", "C", "C", "C", "C", "C", "C", "C", "C", "C", "C", "C", "C", "C", "C", "C", "C", "C", "C", "C", "C", "C", "C", "C", "C", "C", "C", "C", "C", "C", "C", "C", "C", "V", "V", "V", "V", "Sn", "V", "V", "V", "Sn", "V", "V", "V", "Sn", "V", "V", "V", "Sn", "V", "V", "V", "Sn", "V", "V", "V", "Sn", "V", "V", "V", "Sn"], "cartesian_positions_angstrom": [[-2.743, -1.648, -13.364], [-1.305, 5.37, -13.363], [-2.238, 2.798, -13.363], [-3.772, 0.721, -12.554], [-5.357, -1.34, -11.994], [-1.196, 0.379, -11.987], [-4.765, 3.123, -11.988], [-2.513, 4.356, -10.991], [-5.213, 1.338, -10.207], [-2.514, 1.659, -10.208], [-3.589, -0.838, -10.207], [-5.029, -2.915, -10.056], [-3.774, 0.718, -8.487], [-1.258, 5.095, -8.473], [-5.051, 2.873, -8.466], [-5.001, -1.457, -8.467], [-1.27, 0.749, -8.466], [-2.523, -1.466, -8.473], [-2.507, 2.898, -8.472], [-1.246, 3.637, -8.024], [-3.777, 3.616, -8.021], [-1.269, -0.725, -8.02], [-5.04, 1.438, -7.981], [-3.76, -0.739, -7.982], [-2.517, 1.459, -7.986], [-5.032, -2.912, -7.94], [-1.251, 3.628, -6.435], [-3.777, 3.63, -6.434], [-1.251, -0.726, -6.431], [-5.033, 1.442, -6.406], [-3.771, -0.727, -6.409], [-5.037, -2.908, -6.402], [-2.523, 1.449, -6.415], [-2.515, 4.355, -5.93], [-1.267, 2.178, -5.908], [-5.034, -0.01, -5.905], [-3.776, 2.182, -5.912], [-6.292, 2.175, -5.91], [-3.77, -2.184, -5.908], [-2.511, -0.006, -5.911], [-2.517, 4.355, -4.378], [-1.263, 2.179, -4.369], [-1.26, 6.542, -4.371], [-5.04, 0.004, -4.362], [-3.783, 2.183, -4.368], [-3.778, -2.177, -4.367], [-2.512, -0.003, -4.367], [-5.04, -1.451, -3.855], [-1.265, 5.091, -3.856], [-3.772, 0.726, -3.859], [-5.038, 2.912, -3.856], [-1.256, 0.725, -3.854], [-2.521, 2.903, -3.854], [-2.515, -1.458, -3.855], [-5.036, -1.454, -2.313], [-1.259, 5.088, -2.313], [-3.777, 0.727, -2.313], [-5.036, 2.907, -2.313], [-1.259, 0.727, -2.313], [-2.518, 2.907, -2.313], [-2.518, -1.454, -2.313], [-3.777, -0.727, -1.799], [-5.036, 1.454, -1.799], [-2.518, 1.454, -1.799], [-3.777, 3.634, -1.799], [-5.036, -2.907, -1.799], [-1.259, 3.634, -1.799], [-1.259, -0.727, -1.799], [-3.777, -0.727, -0.257], [-5.036, 1.454, -0.257], [-2.518, 1.454, -0.257], [-3.777, 3.634, -0.257], [-5.036, -2.907, -0.257], [-1.259, 3.634, -0.257], [-1.259, -0.727, -0.257], [-2.518, 0.0, 0.257], [-3.777, 2.18, 0.257], [-1.259, 2.18, 0.257], [-2.518, 4.361, 0.257], [-3.777, -2.18, 0.257], [-5.036, 0.0, 0.257], [-1.259, 6.541, 0.257], [-2.518, 0.0, 1.799], [-3.777, 2.18, 1.799], [-1.259, 2.18, 1.799], [-2.518, 4.361, 1.799], [-3.777, -2.18, 1.799], [-5.036, 0.0, 1.799], [-1.259, 6.541, 1.799], [-1.259, 0.727, 2.313], [-2.518, 2.907, 2.313], [-5.036, -1.454, 2.313], [-1.259, 5.088, 2.313], [-2.518, -1.454, 2.313], [-3.777, 0.727, 2.313], [-5.036, 2.907, 2.313], [-1.259, 0.731, 3.86], [-2.52, 2.905, 3.849], [-5.04, -1.448, 3.85], [-1.262, 5.094, 3.85], [-2.519, -1.453, 3.859], [-3.781, 0.724, 3.847], [-5.04, 2.913, 3.852], [-2.52, 1.455, 4.357], [-1.262, -0.72, 4.363], [-5.034, -2.906, 4.366], [-3.778, 3.633, 4.356], [-1.266, 3.639, 4.356], [-3.776, -0.726, 4.373], [-5.035, 1.459, 4.363], [-1.275, 3.633, 5.895], [-1.261, -0.725, 5.903], [-2.522, 1.458, 5.905], [-5.031, -2.897, 5.904], [-3.783, 3.632, 5.912], [-5.037, 1.466, 5.905], [-3.776, -0.727, 5.916], [-2.511, 0.004, 6.405], [-1.254, 2.175, 6.396], [-2.528, 4.362, 6.41], [-5.054, 0.01, 6.407], [-6.299, 2.19, 6.404], [-3.781, -2.181, 6.422], [-3.784, 2.178, 6.432], [-2.555, 4.343, 7.964], [-5.049, -0.005, 7.956], [-2.52, -0.004, 7.974], [-5.038, -4.351, 7.975], [-1.272, 2.192, 7.972], [-3.786, -2.189, 8.006], [-3.775, 2.168, 8.018], [-2.526, -1.446, 8.451], [-2.521, 2.903, 8.445], [-5.06, -1.448, 8.459], [-3.76, 0.701, 8.462], [-1.252, 0.748, 8.468], [-5.036, 2.888, 8.484], [-1.318, 5.086, 8.499], [-1.556, 5.168, 10.001], [-4.809, -0.047, 10.104], [-2.27, -0.248, 10.21], [-1.439, 2.357, 10.206], [-4.725, -3.796, 10.349], [-3.642, 3.694, 11.142], [-1.386, 5.06, 11.965], [-3.697, 1.119, 12.002], [-4.595, -1.498, 12.011], [-1.159, 0.857, 12.65], [-2.173, 3.217, 13.438], [-2.645, -1.25, 13.435], [-4.879, 2.703, 13.458], [-4.92, 0.088, 14.201], [-4.998, -2.512, 14.96], [-2.624, 1.332, 14.952], [-0.837, -0.691, 14.952], [-3.653, 3.738, 15.704], [-3.447, -0.41, 16.483], [-1.056, 3.441, 16.488], [-5.204, 1.629, 16.478], [-1.141, 0.825, 17.235], [-2.476, 4.757, 17.982], [-3.874, -2.298, 17.98], [-3.36, 2.205, 17.979], [-4.913, 0.103, 18.77], [-4.716, -4.04, 19.527], [-2.307, -0.184, 19.532], [-1.424, 2.346, 19.526], [-3.655, 3.732, 20.23]]}, "structure_relaxed_in_r2scan": {"lattice_angstrom": [[-1.259, 6.541, 0.0], [-5.035, -4.361, 0.0], [2.648, 0.014, 34.331]], "species": ["V", "V", "V", "Sn", "V", "V", "V", "Sn", "V", "V", "V", "V", "C", "C", "C", "C", "C", "C", "C", "C", "C", "C", "C", "C", "C", "C", "C", "C", "C", "C", "C", "C", "C", "C", "C", "C", "C", "C", "C", "C", "C", "C", "C", "C", "C", "C", "C", "C", "C", "C", "C", "C", "C", "C", "C", "C", "C", "C", "C", "C", "C", "C", "C", "C", "C", "C", "C", "C", "C", "C", "C", "C", "C", "C", "C", "C", "C", "C", "C", "C", "C", "C", "C", "C", "C", "C", "C", "C", "C", "C", "C", "C", "C", "C", "C", "C", "C", "C", "C", "C", "C", "C", "C", "C", "C", "C", "C", "C", "C", "C", "C", "C", "C", "C", "C", "C", "C", "C", "C", "C", "C", "C", "C", "C", "C", "C", "C", "C", "C", "C", "C", "C", "C", "C", "C", "C", "C", "C", "C", "V", "V", "V", "V", "Sn", "V", "V", "V", "Sn", "V", "V", "V", "Sn", "V", "V", "V", "Sn", "V", "V", "V", "Sn", "V", "V", "V", "Sn", "V", "V", "V", "Sn"], "cartesian_positions_angstrom": [[-2.769, -1.629, -13.275], [-1.302, 5.419, -13.244], [-2.275, 2.802, -13.311], [-3.79, 0.727, -12.502], [-5.371, -1.336, -11.944], [-1.224, 0.364, -11.946], [-4.784, 3.129, -11.965], [-2.537, 4.319, -10.872], [-5.24, 1.332, -10.234], [-2.511, 1.625, -10.218], [-3.565, -0.812, -10.231], [-5.019, -2.891, -10.079], [-3.781, 0.725, -8.503], [-1.27, 5.089, -8.47], [-5.056, 2.888, -8.465], [-5.018, -1.448, -8.469], [-1.27, 0.751, -8.466], [-2.52, -1.455, -8.468], [-2.524, 2.913, -8.466], [-1.259, 3.638, -8.018], [-3.786, 3.627, -8.021], [-1.269, -0.72, -8.019], [-5.052, 1.447, -7.975], [-3.771, -0.733, -7.968], [-2.523, 1.469, -7.972], [-5.039, -2.901, -7.938], [-1.263, 3.635, -6.426], [-3.778, 3.628, -6.428], [-1.261, -0.722, -6.428], [-5.034, 1.443, -6.407], [-3.776, -0.724, -6.405], [-5.037, -2.906, -6.401], [-2.523, 1.452, -6.405], [-2.523, 4.364, -5.922], [-1.262, 2.184, -5.914], [-5.039, -0.006, -5.909], [-3.781, 2.178, -5.911], [-6.294, 2.178, -5.916], [-3.773, -2.183, -5.913], [-2.52, -0.002, -5.909], [-2.518, 4.357, -4.367], [-1.261, 2.179, -4.368], [-1.261, 6.537, -4.37], [-5.041, -0.002, -4.362], [-3.782, 2.18, -4.362], [-3.775, -2.177, -4.367], [-2.517, -0.0, -4.362], [-5.038, -1.455, -3.855], [-1.262, 5.087, -3.854], [-3.779, 0.724, -3.856], [-5.041, 2.909, -3.857], [-1.259, 0.725, -3.855], [-2.519, 2.903, -3.857], [-2.515, -1.454, -3.856], [-5.036, -1.454, -2.313], [-1.259, 5.088, -2.313], [-3.777, 0.727, -2.313], [-5.036, 2.907, -2.313], [-1.259, 0.727, -2.313], [-2.518, 2.907, -2.313], [-2.518, -1.454, -2.313], [-3.777, -0.727, -1.799], [-5.036, 1.454, -1.799], [-2.518, 1.454, -1.799], [-3.777, 3.634, -1.799], [-5.036, -2.907, -1.799], [-1.259, 3.634, -1.799], [-1.259, -0.727, -1.799], [-3.777, -0.727, -0.257], [-5.036, 1.454, -0.257], [-2.518, 1.454, -0.257], [-3.777, 3.634, -0.257], [-5.036, -2.907, -0.257], [-1.259, 3.634, -0.257], [-1.259, -0.727, -0.257], [-2.518, 0.0, 0.257], [-3.777, 2.18, 0.257], [-1.259, 2.18, 0.257], [-2.518, 4.361, 0.257], [-3.777, -2.18, 0.257], [-5.036, 0.0, 0.257], [-1.259, 6.541, 0.257], [-2.518, 0.0, 1.799], [-3.777, 2.18, 1.799], [-1.259, 2.18, 1.799], [-2.518, 4.361, 1.799], [-3.777, -2.18, 1.799], [-5.036, 0.0, 1.799], [-1.259, 6.541, 1.799], [-1.259, 0.727, 2.313], [-2.518, 2.907, 2.313], [-5.036, -1.454, 2.313], [-1.259, 5.088, 2.313], [-2.518, -1.454, 2.313], [-3.777, 0.727, 2.313], [-5.036, 2.907, 2.313], [-1.26, 0.725, 3.853], [-2.518, 2.908, 3.858], [-5.032, -1.456, 3.855], [-1.255, 5.084, 3.851], [-2.514, -1.453, 3.859], [-3.778, 0.725, 3.855], [-5.038, 2.905, 3.857], [-2.519, 1.453, 4.364], [-1.251, -0.729, 4.366], [-5.037, -2.91, 4.369], [-3.78, 3.632, 4.374], [-1.254, 3.634, 4.367], [-3.775, -0.727, 4.374], [-5.035, 1.452, 4.37], [-1.261, 3.635, 5.91], [-1.255, -0.733, 5.906], [-2.521, 1.453, 5.911], [-5.032, -2.907, 5.915], [-3.783, 3.63, 5.927], [-5.034, 1.453, 5.916], [-3.774, -0.728, 5.924], [-2.504, 0.0, 6.406], [-1.258, 2.18, 6.405], [-2.521, 4.355, 6.424], [-5.04, 0.003, 6.422], [-6.295, 2.177, 6.418], [-3.779, -2.178, 6.441], [-3.779, 2.173, 6.441], [-2.544, 4.343, 7.976], [-5.031, -0.017, 7.976], [-2.506, -0.015, 7.963], [-5.031, -4.351, 7.974], [-1.27, 2.187, 7.966], [-3.776, -2.185, 8.027], [-3.767, 2.17, 8.037], [-2.519, -1.452, 8.471], [-2.514, 2.9, 8.473], [-5.048, -1.464, 8.479], [-3.736, 0.701, 8.478], [-1.25, 0.746, 8.493], [-5.029, 2.899, 8.493], [-1.312, 5.091, 8.497], [-1.546, 5.157, 10.025], [-4.811, -0.034, 10.13], [-2.244, -0.213, 10.254], [-1.44, 2.352, 10.258], [-4.718, -3.807, 10.359], [-3.641, 3.719, 11.07], [-1.386, 5.016, 12.005], [-3.68, 1.167, 12.039], [-4.583, -1.502, 12.006], [-1.15, 0.841, 12.643], [-2.173, 3.186, 13.398], [-2.63, -1.256, 13.413], [-4.897, 2.676, 13.376], [-4.914, 0.072, 14.215], [-5.006, -2.549, 14.962], [-2.581, 1.301, 14.945], [-0.854, -0.724, 14.928], [-3.655, 3.699, 15.668], [-3.453, -0.448, 16.479], [-1.055, 3.382, 16.458], [-5.204, 1.603, 16.497], [-1.144, 0.774, 17.228], [-2.48, 4.705, 17.96], [-3.866, -2.337, 17.937], [-3.369, 2.137, 17.92], [-4.924, 0.043, 18.769], [-4.75, -4.112, 19.506], [-2.324, -0.255, 19.503], [-1.415, 2.271, 19.538], [-3.67, 3.658, 20.182]]}}], "notes_on_the_results": {"notes": ["the search could add or remove atoms at the chemical potentials given, as if from a reservoir, and the interface energy includes what that gained; had the two crystals been their only source, with pure elements left over, the same cells would give 2.93 J/m², or less if those elements reacted in turn"]}, "run_times": ["structure search with the learned potential PET-MAD, 2 runs (167 to 168 atoms): 1,003 to 1,021 s each on 16 vCPUs (AMD EPYC).", "r²SCAN relaxation in our DFT code, 2 runs (167 to 168 atoms): 208 to 452 s each on 16 vCPUs (AMD EPYC, Intel Xeon).", "r²SCAN single point in our DFT code (167 atoms): 1,376 s on 16 vCPUs (Intel Xeon).", "r²SCAN single point in our DFT code (168 atoms): 368 s on 16 vCPUs (Intel Xeon)."]}